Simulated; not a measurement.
{"formula": "Zr2SnN", "space_group": "P6_3/mmc", "property": "Bader charges", "method": {"name": "r²SCAN, with Bader's analysis of the density", "program": "our DFT code", "known_error": "In our tests on over 100 crystals, our DFT code's and VASP's mean charges of an element differed by 0.01 e in the median, and by about 0.3 e at most, in perchlorates, where our DFT code's match a calculation with all the electrons."}, "notes": ["A Bader charge is not an oxidation state: in a salt it's usually smaller, and in an alloy it also counts how the atoms share the space.", "Our own script averages the atoms' charges, and gives any maximum of the density on a bond between two like atoms of a non-metal or metalloid to those atoms.", "Electrons between the atoms, as in an electride, count as an atom's unless the density has a maximum there.", "The values leave out spin–orbit coupling."], "structure": {"cell": {"a": 3.305, "c": 14.63}, "sites": [["Zr", "4f", "1/3", "2/3", 0.5857], ["Sn", "2c", "1/3", "2/3", 0.25], ["N", "2a", 0, 0, 0]], "relaxed_in": "r²SCAN", "starting_structure": "a calculated one, made by putting other elements into a structure from the Materials Project or the Crystallography Open Database and relaxing it with the learned potential PET-OMat"}, "values": {"mean_charges_e": {"Zr": 1.5, "Sn": -1.02, "N": -1.97}, "mean_basin_volumes_Å3": {"Zr": 14.5, "Sn": 27.5, "N": 12.7}}, "ground_state": {"method": "r²SCAN", "program": "our DFT code", "energy_above_hull_meV_per_atom": 54, "magnetic_order": "none"}, "run_times": {"this_property": ["Our DFT code, r²SCAN single point with Bader charges (8 atoms, 900 k-points): 20 s on 4 vCPUs (Intel Xeon)."]}}